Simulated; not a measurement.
{"formula": "NiPt6Cu2", "space_group": "Fmmm", "property": "orbital make-up of the electronic states", "method": {"name": "r²SCAN, with Löwdin's projections of the states", "program": "our DFT code", "known_error": "In our tests on 61 crystals, our DFT code and VASP agreed within 0.05 eV on a centre and 1 point on a share nine times in ten, but another choice of orbitals often changes a share by 10 to 60% of itself, and typically moves a centre by 0.1 eV, or by 0.3 for an early metal's d and 0.7 for a metal's p."}, "notes": ["Our DFT code projects the states on free atoms' orbitals, made orthogonal by Löwdin's method, and our own script averages over energy, so counts and shares are approximate.", "A shell's centre is the mean energy of the middle 80% of its filled states, over all its element's atoms, and its marks are the means around their 10% and 90% points. Its count includes its share of the bonds, so a formally empty shell has one too.", "Energies are from the Fermi level, and states are counted down to −12 eV. A shell may have gaps between its marks, so its centre is a mean and needn't be a level. Weight in a distant band can pull a mark far out, and the centre too.", "Densities of states are of both spins, and are converged to about 5%, except beside narrow peaks and in dips. Those at the Fermi level are averaged over about 0.1 eV, so beside a steep edge they take in its tail.", "The rest of the states lies in shells that aren't named, such as most elements' outer s, or in no orbital, as between the atoms. Most metals' empty p shells aren't projected on, so their neighbours' counts and shares take in part of that weight.", "These states are calculated without spin–orbit coupling, which would split Pt 5d.", "The remaining notes are on the crystal's structure and ground state.", "r²SCAN can give a metal moments that are too large, or that the real one lacks, and can choose the wrong order."], "structure": {"cell": {"a": 3.879, "b": 11.196, "c": 11.61}, "sites": [["Ni", "4a", 0, 0, 0], ["Pt", "8h", 0, 0.3425, 0], ["Pt", "16m", 0, 0.1589, 0.1661], ["Cu", "8i", 0, 0, 0.3321]], "relaxed_in": "r²SCAN", "starting_structure": "a calculated one from the Alexandria database"}, "values": {"filled_shells": {"Ni 3d": {"electrons_per_atom": 8.6, "centre_eV": -2.28, "lower_mark_eV": -4.5, "upper_mark_eV": -0.7}, "Pt 5d": {"electrons_per_atom": 9.0, "centre_eV": -3.27, "lower_mark_eV": -5.9, "upper_mark_eV": -0.6}, "Cu 3d": {"electrons_per_atom": 9.7, "centre_eV": -2.46, "lower_mark_eV": -4.3, "upper_mark_eV": -0.9}}, "states_at_the_fermi_level_per_eV_per_atom": 0.86, "mean_states_per_eV_per_atom_in_ranges_from_the_fermi_level": {"−1.5 to 0 eV": 1.53, "−0.3 to 0 eV": 1.17, "0 to 0.3 eV": 0.73, "0 to 1.5 eV": 0.46}, "shares_at_the_fermi_level_percent": {"Pt 5d": 68, "Cu 3d": 12, "Ni 3d": 11, "the rest": 10}, "states_at_the_fermi_level_per_eV_per_atom_of_its_element": {"Ni 3d": 0.84, "Pt 5d": 0.87, "Cu 3d": 0.45}}, "ground_state": {"method": "r²SCAN", "program": "our DFT code", "energy_above_hull_meV_per_atom": 34, "magnetic_order": "antiferromagnetic"}, "notes_on_the_results": {"notes": ["Within 1.5 eV of the Fermi level the density of states, per eV and atom and averaged over about 0.1 eV, is highest (1.78) at −1.45 eV. Within 1.5 eV of the Fermi level it is lowest (0.24) at the upper end of that range."]}, "run_times": {"this_property": ["Our DFT code, r²SCAN single point with density of states (18 atoms, 400 k-points, 1,944-point k-mesh for the density of states, spin-polarised): 2.6 min on 16 vCPUs (AMD EPYC)."]}}